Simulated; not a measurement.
{"formula": "PdSiF6", "space_group": "R-3", "property": "orbital make-up of the electronic states", "method": {"name": "r²SCAN, with Löwdin's projections of the states", "program": "our DFT code", "known_error": "In our tests on 61 crystals, our DFT code and VASP agreed within 0.05 eV on a centre and 1 point on a share nine times in ten, but another choice of orbitals often changes a share by 10 to 60% of itself, and typically moves a centre by 0.1 eV, or by 0.3 for an early metal's d and 0.7 for a metal's p."}, "notes": ["Our DFT code projects the states on free atoms' orbitals, made orthogonal by Löwdin's method, and our own script averages over energy, so counts and shares are approximate.", "A shell's centre is the mean energy of the middle 80% of its filled states, over all its element's atoms, and its marks are the means around their 10% and 90% points. Its count includes its share of the bonds, so a formally empty shell has one too.", "What a shell has below the lowest energy that is counted, as in the 2s bands of N, O and F, is left out, so its count can be short.", "Energies are from the valence-band top, and states are counted down to −12 eV. A shell may have gaps between its marks, so its centre is a mean and needn't be a level. Weight in a distant band can pull a mark far out, and the centre too.", "The shares of the highest filled and the lowest empty state are means over any states that are degenerate with them. Those within 0.3 eV can differ, since a flatter band nearby can outweigh that state.", "The rest of the states lies in shells that aren't named, such as most elements' outer s, or in no orbital, as between the atoms. Most metals' empty p shells aren't projected on, so their neighbours' counts and shares take in part of that weight.", "The remaining notes are on the crystal's structure and ground state.", "r²SCAN can choose the wrong magnetic order, or give one to a crystal that really has none."], "caution": "The crystal's structure or ground state is in some doubt; see the notes after the results.", "values": {"filled_shells": {"Pd 4d": {"electrons_per_atom": 8.2, "centre_eV": -1.09, "lower_mark_eV": -4.5, "upper_mark_eV": -0.1}, "Si 3p": {"electrons_per_atom": 0.6, "centre_eV": -5.79, "lower_mark_eV": -6.3, "upper_mark_eV": -3.5}, "F 2p": {"electrons_per_atom": 5.6, "centre_eV": -3.57, "lower_mark_eV": -6.2, "upper_mark_eV": -1.6}}, "shares_within_0.3_eV_of_the_valence_band_top_percent": {"Pd 4d": 71, "F 2p": 27, "the rest": 2}, "shares_within_0.3_eV_of_the_conduction_band_bottom_percent": {"Pd 4d": 79, "F 2p": 16, "the rest": 4}, "shares_of_the_highest_filled_state_percent": {"Pd 4d": 56, "F 2p": 41, "the rest": 3}, "shares_of_the_lowest_empty_state_percent": {"Pd 4d": 78, "F 2p": 16, "the rest": 6}, "other_spins_edge_below_the_valence_band_top_eV": 0.07, "other_spins_edge_above_the_conduction_band_bottom_eV": 3.36, "top_and_bottom_have_opposite_spins": true}, "structure": {"cell": {"a": 4.914, "c": 13.374}, "sites": [["Pd", "3a", 0, 0, 0], ["Si", "3b", 0, 0, 0.5], ["F", "18f", -0.0028, 0.2804, 0.5729]], "relaxed_in": "r²SCAN", "starting_structure": "a calculated one from the Alexandria database"}, "ground_state": {"method": "r²SCAN", "program": "our DFT code", "energy_above_hull_meV_per_atom": 0, "magnetic_order": "ferromagnetic", "kind_of_order_is_decided_in_this_method": false}, "notes_on_the_results": {"notes": ["The remaining notes are on the crystal's structure and ground state.", "The magnetic order is undecided, since the lowest states are too close to rank with confidence.", "The gap depends on the order: in r²SCAN and on the same k-points, another state, with opposed spins and no net moment, has a gap that is 0.05 eV wider.", "Without a U, the gap in r²SCAN of a compound with moments on an open d shell can be several times too narrow."]}, "run_times": {"this_property": ["Our DFT code, r²SCAN single point with density of states (8 atoms, 6×6×6 k-mesh, 14×14×14 k-mesh for the density of states, spin-polarised): 24 s on 16 vCPUs (AMD EPYC)."]}}